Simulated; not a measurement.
{"property": "migration barrier of a dopant or an impurity", "host": "SiC", "host_structure": "4H", "guest": "Br", "defect": "interstitial Br", "charge": -1, "unpaired_electrons": 0, "choice_of_charge": "A rough first look in r²SCAN tried the charges +1 and −1. This one was taken as the lowest of those over part of the gap. It needn't be the stable one at a given Fermi level.", "definition": "The highest point of the lowest path that was found on which the guest can travel without end in at least one direction, counted from the defect's lowest form (a form is a relaxed local minimum), at a fixed charge and spin. As for diffusion in equilibrium, the path needn't pass through that form, though a guest that starts there has to get out of it first. The guest may take a host atom's site while that atom stays beside it (within 3.3 Å for the lowest form, unless the path has a lower one, and about 4.7 Å on the way, or 0.3 Å more in the larger cell). It leaves out the energy to form the defect, and any trapping at others.", "method": "Plane-wave PAW DFT in our DFT code, on the host's r²SCAN lattice, with the supercell fixed and all atoms free. Forms were relaxed from many starts and joined by climbing-image elastic bands, in r²SCAN at 420 eV, in 96 sites with one mean-value k-point. The search then went on from its low forms and hops in 400 sites with one mean-value k-point. In all it took 128 relaxations and 114 bands in r²SCAN. r²SCAN's barrier is from single points on the deciding structures, at 520 eV with 2×2×2 k-points. HSE06's adds to each of those the change from r²SCAN to HSE06 in the 96-site cell, where both relaxed the forms and the bands. HSE06 had no search of its own. The barrier has no spin polarisation. Single points at 420 eV, with the searches' k-points, then tested the lowest form and the highest saddle against r²SCAN's triplet and, if that lay under 2.5 eV above, against a start with opposite spins. Warnings about magnetism can come from those. A charged cell has a uniform background, and no correction, which would nearly cancel in a barrier. There is no zero-point, thermal, spin–orbit or added dispersion term.", "known_errors": "Against measured barriers of interstitials, r²SCAN missed 13 in covalent semiconductors, mostly silicon, by 0.11 eV on average (at worst 0.75 too low); 5 of H, Li and He in TiO₂, SnO₂ and In₂O₃ by 0.42 eV on average (at worst 1.15 too low); and 10 loosely measured ones, most in nitrides, by 0.43 eV on average (at worst 1.15 too low). HSE06 did about as well. None was of a halogen or in HfO₂, ZrO₂ or Al₂O₃, and a measured barrier can include trapping or be along a harder direction. The search can miss a lower form or path. A second one, with other random starts and twice the effort, moved 3 of 97 barriers by over 0.1 eV. VASP, on the same structures, came within 0.02 eV of 18 r²SCAN barriers of closed-shell defects in hosts with a gap, on average, and 0.11 at worst.", "migration_barrier_eV": {"r2SCAN": 0.98, "HSE06": 1.02}, "r2SCAN_barrier_is_for_travel": "within the (0 0 1) plane", "directions": {"about": "These are r²SCAN's as relaxed, and those by extent count from form A. Directions and planes are in the conventional cell, and stand for their equivalents, which together may span more dimensions than one path does. All but the lowest had a lighter search, and so are upper bounds.", "r2SCAN_barriers_by_extent_of_travel_eV": {"within the (0 0 1) plane": 1.02, "in all three dimensions": 1.8}}, "path": {"about": "Structures and energies here are r²SCAN's as relaxed, before the final single points, and energies count from form A. A letter stands for all of a form's copies by symmetry, and a hop may be taken either way. Up to five of the lowest forms are listed, with those on the path. Other atoms than those named may lie well off their sites.", "forms": {"A": {"r2SCAN_energy_eV": 0.0, "is": "Br between the sites. Nearest to the guest are 2 C at 1.96 to 2.13 Å and 1 Si at 2.12 Å."}, "B": {"r2SCAN_energy_eV": 0.01, "is": "Br between the sites, with a displaced Si atom 2.1 Å from it. Nearest to the guest are 2 C at 1.97 to 2.13 Å and 1 Si at 2.11 Å."}, "C": {"r2SCAN_energy_eV": 0.16, "is": "Br 0.9 Å from a site of C, with a displaced C atom 2.2 Å from it. Nearest to the guest are 1 Si at 2.06 Å, 1 C at 2.18 Å and 3 Si at 2.55 Å."}, "D": {"r2SCAN_energy_eV": 0.24, "is": "Br between the sites, with a displaced Si atom 2.1 Å from it. Nearest to the guest are 2 C at 1.96 to 2.10 Å and 1 Si at 2.12 Å."}, "E": {"r2SCAN_energy_eV": 0.26, "is": "Br between the sites, with a displaced Si atom 2.1 Å from it. Nearest to the guest are 1 C at 1.92 Å, 1 Si at 2.10 Å, 1 C at 2.14 Å and 1 Si at 2.31 Å."}, "F": {"r2SCAN_energy_eV": 1.01, "is": "Br 0.9 Å from a site of C, with a displaced C atom 1.8 Å from it. Nearest to the guest are 1 C at 1.75 Å."}}, "hops": [{"hop": 1, "between": ["F", "A"], "largest_moves": "Br by 0.8 Å and C by 0.7 Å", "r2SCAN_energies_along_it_eV": [1.01, 1.02, 0.54, 0.13, 0.03], "is_the_highest": true}, {"hop": 2, "between": ["B", "A"], "largest_moves": "Br by 1.4 Å", "r2SCAN_energies_along_it_eV": [0.01, 0.25, 0.62, 0.24, 0.13, 0.02]}, {"hop": 3, "between": ["A", "A"], "largest_moves": "Si by 1.2 Å", "r2SCAN_energies_along_it_eV": [0.03, 0.27, 0.84, 0.23, 0.02]}], "a_sequence_of_hops_that_repeats": [1, 1, 2, 2, 3], "at_the_highest_saddle": "Nearest to the guest are 1 C at 1.78 Å and 1 Si at 2.21 Å."}, "r2SCAN_as_relaxed_by_sites_in_the_supercell_eV": {"96": 0.99, "400": 1.02, "96, for the larger cell's form and saddle": 0.93}, "structures": {"about": "The cells are the host's r²SCAN ones. The atoms are those within 4.5 Å of the guest, in Å from it, as r²SCAN relaxed them. The saddle needn't lie beside the lowest form.", "space_group": "P6_3mc (186)", "conventional_cell_ang": [[3.078, 0.0, 0.0], [-1.539, 2.665, 0.0], [0.0, 0.0, 10.077]], "supercell_ang": [[15.388, 0.0, 0.0], [-7.694, 13.326, 0.0], [0.0, 0.0, 20.153]], "lowest_form": ["Br 0.00 0.00 0.00", "C -1.95 0.11 -0.21", "Si 0.66 -1.71 1.06", "C 2.11 0.16 -0.25", "Si -1.60 1.80 0.56", "Si 1.73 1.78 0.55", "Si -1.59 -0.08 -2.04", "C 0.06 2.62 -0.07", "Si 1.73 -0.07 -2.03", "C 0.06 -0.99 -2.56", "C 0.06 -1.10 2.68", "C 0.07 -3.01 -0.06", "Si 0.08 0.74 3.07", "Si 0.07 2.57 -1.97", "C -1.48 1.65 2.44", "Si -3.11 -1.01 0.58", "Si 3.11 -1.07 0.63", "C 1.63 1.64 2.44", "Si 0.08 -2.78 -1.93", "C -1.48 1.70 -2.62", "C 1.61 1.70 -2.62", "Si -1.50 -1.93 3.15", "C -3.01 -1.02 2.47", "Si -1.49 -3.72 0.58", "C -3.10 2.65 -0.07", "Si 1.69 -1.94 3.18", "C -3.01 -2.78 -0.05", "Si 1.69 -3.77 0.57", "C -3.07 -1.02 -2.64", "C 3.23 2.66 -0.06", "C 3.20 -1.01 2.53", "C 3.20 -1.03 -2.64", "C 3.19 -2.84 -0.08", "Si -3.01 0.76 3.09", "Si 0.07 4.36 0.56", "Si -3.03 2.57 -1.96", "Si 3.17 0.76 3.10"], "highest_saddle": ["Br 0.00 0.00 0.00", "C -0.50 -1.57 -0.67", "Si -2.10 0.29 0.64", "Si 2.09 0.44 0.79", "C 1.46 2.00 -0.14", "Si -0.21 -1.05 -2.32", "C -1.80 1.96 -0.14", "Si -0.16 2.77 0.49", "C 1.42 0.07 2.49", "Si -0.19 -2.90 0.43", "C -1.76 0.08 2.43", "C 1.36 -0.01 -2.69", "Si 1.38 1.80 -2.03", "C 2.97 -0.89 -0.17", "Si -0.15 0.94 3.01", "Si -1.71 1.80 -2.05", "C -1.71 0.03 -2.74", "C -3.30 -0.85 -0.15", "C -0.16 -2.62 2.31", "C -0.16 2.72 2.37", "Si 2.90 -0.87 -2.05", "Si 1.38 -1.73 2.97", "C -0.16 2.69 -2.67", "Si -1.70 -1.74 2.97", "C 1.42 -3.62 -0.17", "Si -3.21 -0.87 -2.05", "Si 2.90 -2.64 0.46", "C -0.16 -2.81 -2.86", "C -1.76 -3.70 -0.17", "Si 3.00 2.75 0.52", "Si -3.22 -2.66 0.46", "Si 2.99 0.96 3.00", "Si -3.31 2.79 0.48", "Si 1.38 -3.57 -2.08", "Si -1.70 -3.58 -2.07"]}, "warnings_in_any_run_including_those_set_aside": {"cutoff_below_recommended": "The cutoff of 420 eV is below the recommended 500 eV.", "neb_end_point": "The first end point is at least 0.006 eV higher than another geometry on the same side of the energy maximum, so the barrier from this end point is underestimated.", "barrier_in_doubt": "The path is highest at an end point, so it has no barrier, to the accuracy of force_tolerance.", "lost_moment": "An atom or the cell lost its initial magnetic moment.", "gap_may_close": "The band gap may be spurious or overestimated because this calculation uses exact exchange with too few k-points."}, "run_times": ["a first look at one charge, with several r²SCAN relaxations side by side, in our DFT code (97 atoms): 140 s on 16 vCPUs (AMD EPYC).", "a stretch of the search, which is many r²SCAN relaxations and elastic bands, in our DFT code, 3 runs (97 to 401 atoms): 5,454 to 7,433 s each on 16 vCPUs (AMD EPYC).", "r²SCAN single point, in our DFT code, 2 runs (97 atoms): 9 to 14 s each on 16 vCPUs (AMD EPYC).", "r²SCAN single point, at the higher cutoff and on the finer mesh, in our DFT code, 5 runs (401 atoms): 219 to 352 s each on 16 vCPUs (AMD EPYC).", "relaxations in r²SCAN and then in HSE06, in our DFT code, 2 runs (97 atoms): 59 to 61 s each on 16 vCPUs (AMD EPYC).", "elastic bands in r²SCAN and then in HSE06, with their ends' relaxations, in our DFT code, 3 runs (97 atoms): 229 to 357 s each on 16 vCPUs (AMD EPYC).", "HSE06 single point, in our DFT code (97 atoms): 46 s on 16 vCPUs (AMD EPYC).", "r²SCAN single points that test a closed shell against spin-polarised states, in our DFT code (401 atoms): 644 s on 16 vCPUs (AMD EPYC).", "r²SCAN and HSE06 single points that test a closed shell against spin-polarised states, in our DFT code, 2 runs (97 atoms): 213 to 236 s each on 16 vCPUs (AMD EPYC)."]}